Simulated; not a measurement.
{"formula": "SrCd3Cl8", "space_group": "R-3m", "property": "orbital make-up of the electronic states", "method": {"name": "r²SCAN+rVV10, with Löwdin's projections of the states", "program": "our DFT code", "known_error": "In our tests on 61 crystals, our DFT code and VASP agreed within 0.05 eV on a centre and 1 point on a share nine times in ten, but another choice of orbitals often changes a share by 10 to 60% of itself, and typically moves a centre by 0.1 eV, or by 0.3 for an early metal's d and 0.7 for a metal's p."}, "notes": ["Our DFT code projects the states on free atoms' orbitals, made orthogonal by Löwdin's method, and our own script averages over energy, so counts and shares are approximate.", "A shell's centre is the mean energy of the middle 80% of its filled states, over all its element's atoms, and its marks are the means around their 10% and 90% points. Its count includes its share of the bonds, so a formally empty shell has one too.", "In our tests against measurement (in arXiv:1505.05245 and arXiv:2007.11150), r²SCAN put the d states of Zn and Cd 1.6 to 3.2 eV too high.", "Energies are from the valence-band top, and states are counted down to −17 eV. A shell may have gaps between its marks, so its centre is a mean and needn't be a level. Weight in a distant band can pull a mark far out, and the centre too.", "The shares of the highest filled and the lowest empty state are means over any states that are degenerate with them. Those within 0.3 eV can differ, since a flatter band nearby can outweigh that state.", "The empty d shell of Sr is projected on for the shares, and not for the counts.", "The d shell of Sr is wide enough to take in part of the neighbours' states, so its weight in the filled states can be too high.", "The remaining notes are on the crystal's structure and ground state.", "The gap of a halide in r²SCAN+rVV10 is typically 25 to 35% too narrow, by our tests."], "caution": "Some of these results are doubtful; see the notes after them.", "structure": {"cell": {"a": 7.949, "c": 17.243}, "sites": [["Sr", "3a", 0, 0, 0], ["Cd", "9e", 0.5, 0, 0], ["Cl", "6c", 0, 0, 0.2504], ["Cl", "18h", 0.1542, 0.8458, 0.5838]], "relaxed_in": "r²SCAN+rVV10", "starting_structure": "a calculated one from the Alexandria database"}, "values": {"filled_shells": {"Cd 4d": {"electrons_per_atom": 10.0, "centre_eV": -6.41, "lower_mark_eV": -6.6, "upper_mark_eV": -6.0}, "Cl 3p": {"electrons_per_atom": 5.7, "centre_eV": -1.3, "lower_mark_eV": -2.9, "upper_mark_eV": -0.2}}, "shares_within_0.3_eV_of_the_valence_band_top_percent": {"Cl 3p": 94, "Cd 4d": 5, "the rest": 1}, "shares_within_0.3_eV_of_the_conduction_band_bottom_percent": {"Cl 3p": 15, "Sr 4d": 1, "the rest": 84}, "shares_of_the_highest_filled_state_percent": {"Cl 3p": 96, "Cd 4d": 4}, "shares_of_the_lowest_empty_state_percent": {"Cl 3p": 12, "Sr 4d": 1, "the rest": 86}}, "ground_state": {"method": "r²SCAN+rVV10", "program": "our DFT code", "energy_above_hull_meV_per_atom": 48, "magnetic_order": "none"}, "notes_on_the_results": {"notes": ["The rest of the states lies in shells that aren't named, such as most elements' outer s, or in no orbital, as between the atoms. At the conduction-band bottom it is so large that the named shells are a poor description. Most metals' empty p shells aren't projected on, so their neighbours' counts and shares take in part of that weight."]}, "run_times": {"this_property": ["Our DFT code, r²SCAN+rVV10 single point with density of states, 2 runs (12 atoms, 4×4×4 k-mesh, 9×9×9 k-mesh for the density of states): 10 to 18 s each on 16 vCPUs.", "Of these, the runs added for the analysis of the shells (methods run: r²SCAN+rVV10) used 4.8 vCPU-minutes.", "Of these, the runs added for the analysis of the band edges (methods run: r²SCAN+rVV10) used 2.7 vCPU-minutes.", "A calculation may also rest on runs that weren't added for it."]}}